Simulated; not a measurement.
{"formula": "Sr2Pd6Bi", "space_group": "C2/m", "property": "relaxed structure and formation energy", "method": {"name": "r²SCAN", "program": "our DFT code", "known_error": "On alloys and other crystals with few anions or none in our tests, it missed measured formation enthalpies by 0.05 eV per atom and volumes by 1.5% on average. Its competing phases and elements may have used any of our builds. Put on one zero, their energies agreed within 0.13 meV per atom in nine of ten, but about one magnetic run in fifty ended in another state."}, "notes": ["A learned potential took the relaxation's first steps, and DFT finished it. No distortion of lower symmetry was looked for, except any that an order of spins or orbitals brings, so the crystal may be unstable against one.", "The values with spin–orbit coupling rest on a further run, with no atom moved. All the others leave it out. In our tests on six compounds, our DFT code and VASP differed by 0.01 eV per atom on average in the coupling's effect on the formation energy.", "The hull is built from a list of measured and predicted phases of these elements, in the same method. Most of those were relaxed by a learned potential and then loosely by DFT, which in a few left the potential's cell as it was.", "In our tests the cohesive energies of 22 transition metals missed by 0.4 eV per atom on average, and a compound carries its elements' errors in proportion.", "Without spin–orbit coupling, which lowers free atoms of Tl, Pb, Bi and Po, the cohesive energy is too high.", "The states at the Fermi level are averaged over about 0.1 eV.", "A label such as Pd1 counts that element's sites, in the structure's order.", "The formation energy is relative to fcc Sr (ferromagnetic in r²SCAN, unlike the real metal; the moments lower that metal by about 8 meV per Sr atom), fcc Pd (ferromagnetic in r²SCAN, unlike the real metal; the moments lower that metal by about 10 meV per Pd atom) and rhombohedral Bi.", "Our list of phases has no other structure of this formula, so none was compared."], "values": {"formation_energy_eV_per_atom": -0.511, "energy_above_hull_meV_per_atom": 45, "cohesive_energy_eV_per_atom": 3.9, "band_gap_eV": 0.0, "states_at_fermi_level_per_eV_per_atom": 0.51, "unenhanced_sommerfeld_coefficient_mJ_per_K2_per_mol_of_atoms": 1.21, "density_g_per_cm3": 9.08, "volume_Å3_per_atom": 20.78, "magnetic_order": "none", "formation_energy_with_spin_orbit_eV_per_atom": -0.493, "band_gap_with_spin_orbit_eV": 0.0, "states_at_fermi_level_with_spin_orbit_per_eV_per_atom": 0.46, "dimensions_of_bonding": 3, "is_polar": false, "nearest_neighbours_Å": {"Pd–Bi": 2.7, "Pd–Pd": 2.71, "Sr–Pd": 3.06}, "neighbours": {"Sr": "11 Pd at 3.06 to 3.59 Å and 3 Bi (2 at 3.56 and 1 at 3.61 Å)", "Pd1": "1 Bi at 2.70 Å, 7 Pd at 2.77 to 3.13 Å and 3 Sr (2 at 3.09 and 1 at 3.59 Å)", "Pd2": "6 Pd (4 at 2.71 to 2.78 and 2 at 3.12 to 3.13 Å), 1 Bi at 2.73 Å and 4 Sr (1 at 3.06, 1 at 3.13 and 2 at 3.49 Å)", "Bi": "6 Pd (2 at 2.70 and 4 at 2.73 Å) and 6 Sr (4 at 3.56 and 2 at 3.61 Å)"}, "lowest_mixture_of_other_formulas": [{"formula": "SrPd3", "space_group": "R-3m", "share_of_atoms": 0.518, "formation_energy_eV_per_atom": -0.54, "structure_is_from": "Alexandria"}, {"formula": "Sr2Pd9Bi3", "space_group": "Cmcm", "share_of_atoms": 0.259, "formation_energy_eV_per_atom": -0.481, "structure_is_from": "Alexandria"}, {"formula": "SrPd2Bi", "space_group": "Pna2_1", "share_of_atoms": 0.222, "formation_energy_eV_per_atom": -0.682, "structure_is_by_analogy": true}], "energy_above_that_mixture_meV_per_atom": 45}, "structure": {"cell": {"a": 10.265, "b": 5.869, "c": 6.41, "beta": 104.44}, "sites": [["Sr", "4i", 0.3627, 0, 0.1783], ["Pd", "4i", 0.1186, 0, 0.6685], ["Pd", "8j", 0.1444, 0.2661, 0.3246], ["Bi", "2a", 0, 0, 0]], "relaxed_in": "r²SCAN", "before_relaxation": {"source": "a calculated one from the Alexandria database", "space_group": "C2/m", "cell": {"a": 10.348, "b": 5.944, "c": 6.456, "beta": 104.48}, "sites": [["Sr", "4i", 0.3621, 0, 0.1777], ["Pd", "4i", 0.1188, 0, 0.6699], ["Pd", "8j", 0.1434, 0.2665, 0.325], ["Bi", "2a", 0, 0, 0]]}}, "notes_on_the_results": {"notes": ["No lower state came from starting with parallel spins."]}, "run_times": {"relaxation_and_ground_state": ["The learned potential PET-MAD, first guess at the structure, which DFT may not use (9 atoms): 16 s on 4 vCPUs (AMD EPYC).", "Our DFT code, r²SCAN single point, 2 runs (9 atoms): 12 s (180 k-points, light settings) and 13 s (48 k-points, spin-polarised) on 4 vCPUs (AMD EPYC).", "Our DFT code, r²SCAN single point, 3 runs (9 atoms): from 9 s (180 k-points, spin-polarised, light settings) to 11 s (480 k-points) on 16 vCPUs (AMD EPYC), summing to 30 s.", "Our DFT code, r²SCAN relaxation (9 atoms, 245 k-points, 6 steps): 15 s on 16 vCPUs (AMD EPYC).", "Our DFT code, r²SCAN single point with band energies (9 atoms, 240 k-points, bands at 334 k-points): 16 s on 16 vCPUs (AMD EPYC).", "Our DFT code, r²SCAN single point with density of states (9 atoms, 100 k-points, 800-point k-mesh for the density of states): 10 s on 16 vCPUs (AMD EPYC).", "Our DFT code, r²SCAN+SOC single point with density of states (9 atoms, 100 k-points, 800-point k-mesh for the density of states): 46 s on 16 vCPUs (AMD EPYC).", "Together these used 34 vCPU-minutes."]}}